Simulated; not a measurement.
{"reaction": "NbF5(SMe2) → NbF5 + Me2S", "what": "Loss of SMe2 from (dimethyl sulfide)pentafluoroniobium as a neutral molecule, in the gas", "ligands": {"SMe2": "dimethyl sulfide"}, "about": "Each species is calculated as one uncharged molecule in vacuum, in its lowest form found, whatever its form in a real solid, liquid or vapour. Molecules are chosen to fill series, and some have never been made.", "series": ["Loss of L from NbF5L as a neutral molecule, in the gas"], "method": {"program": "The DFT code, in Gaussian basis sets, with all electrons and scalar relativity (X2C).", "structures": "Shapes, conformers and spins were searched with the learned potential OrbMol-v2. The lowest few of each spin were then relaxed in PBE0-D3(BJ), which also gave the harmonic vibrations. That used x2c-TZVPPall on C and H, and the energies' basis on other atoms.", "energies": "Single points on those structures, each with a search for lower electronic states, in x2c-TZVPPall (quadruple zeta from K on) with added diffuse functions, and with no counterpoise correction. Open shells are unrestricted, and so is a singlet where that lowers it. Each species has the spin that is lowest in ωB97M-V, which is the main method. ωB97M(2) is a double hybrid.", "CCSD(T)": "On restricted Hartree–Fock orbitals, in x2c-TZVPPall, plus MP2's change on going to x2c-QZVPPall with added diffuse functions. Hf to Hg instead have cc-pwCVTZ-PP and cc-pwCVQZ-PP, with core potentials. The valence is correlated, with any shells just under it, and the rest is frozen. It isn't extrapolated to a complete basis.", "thermal_terms": "An ideal gas at 1 bar, of rigid rotors with PBE0-D3(BJ)'s unscaled harmonic vibrations. The entropy of modes under about 100 cm⁻¹ is damped by Grimme's formula. Only one conformer counts, so entropies and free energies of floppy molecules are rough. All the methods share these terms, and the spin–orbit shift.", "charges_and_bond_orders": "Intrinsic charges and spin populations come from the DFT code's own form of intrinsic atomic orbitals, and bond orders are Wiberg–Mayer indices in similar orbitals.", "spin_orbit_coupling": "Its shift is that of self-consistent two-component PBE0, in a triple-zeta basis with spin–orbit core potentials on heavy atoms. A light degenerate radical has its first-order lowering instead, and a free F, Cl or Br atom has its hydride's shift plus that lowering (an atom's from the DFT code's built-in PBE atom)."}, "check_against_measurements": "This reaction counts as unchecked, as the check had too few cases like it. On 25 measured binding enthalpies of neutral ligands (mostly CO on transition metals, and amines and ethers on group 13), ωB97M-V is off by a mean of 13 kJ/mol (12%), and misses the marks that were set beforehand.", "check_of_the_search": "Of 139 random reactions that were searched again, with 2.5 times the effort and other random starts, 0 of 263 species and 2 of 32 saddles came out over 4 kJ/mol lower. The largest fall in a barrier was 41 kJ/mol (13%). The reaction enthalpies moved by a mean of 0.1 kJ/mol (0.04%). That leaves out 1 whose repeat hadn't ended.", "products_less_reactants": {"enthalpy_at_298_K_kJ_per_mol": {"ωB97M-V": 86.9, "PBE0-D3(BJ)": 84.4, "r²SCAN-D4": 87.3, "ωB97M(2)": 90.3, "CCSD(T)": 91.4}, "agreement": "The 5 values agree on its sign. They span 7 kJ/mol, or 8% of ωB97M-V's.", "its_parts_kJ_per_mol": {"ωB97M-V electronic energy": 93.1, "spin–orbit shift": -0.1, "PBE0-D3(BJ) zero-point energy": -5.6, "heating to 298 K": -0.5}, "PBE0-D3(BJ)_entropy_at_298_K_J_per_mol_K": 155, "ωB97M-V_Gibbs_energy_at_1_bar_kJ_per_mol": {"298 K": 41, "500 K": 8, "700 K": -23}, "D3(BJ)_dispersion's_part_of_PBE0's_value_kJ_per_mol": 16.2}, "the_broken_bond_in_PBE0-D3(BJ)": {"ligand": "SMe2", "distances_Å": {"Nb–S": 2.733}, "bond_order": 0.36, "relaxed_force_constant_N_per_m": 72, "ligand's_intrinsic_charge_e": 0.24, "ligand's_Bader_charge_e": 0.17, "electronic_energy_to_part_the_unrelaxed_fragments_kJ_per_mol": 125, "their_relaxation_afterwards_kJ_per_mol": {"the rest": -32, "the ligand": -1}}, "ceilings_on_the_rate": {"method": "A rough ceiling, as no path was searched: the equilibrium constant, times the rate at which the two products would rejoin if every collision of hard spheres 5 Å across did so, and at most kT/h. A barrier to rejoining, a change of spin or the need to line up makes the real rate lower, perhaps by powers of ten. It's the forward rate alone, in the high-pressure limit, so a small molecule at a reactor's pressure can be far slower, and a surface far faster. The rates aren't checked against measurements, and an error of 10 kJ/mol changes one 8-fold at 300 °C. The methods share their entropies, whose error can be tenfold too, and isn't in the spread.", "200 °C": {"log10_of_the_rate_per_s": {"ωB97M-V": 8.4, "PBE0-D3(BJ)": 8.6, "r²SCAN-D4": 8.3, "ωB97M(2)": 8.0, "CCSD(T)": 7.9}, "spread_across_methods_in_powers_of_ten": 0.8, "in_ωB97M-V": {"set_by": "the products' parting", "ΔH_kJ_per_mol": 84, "log10_of_the_prefactor_of_exp(−ΔH/RT)_per_s": 17.6}}, "300 °C": {"log10_of_the_rate_per_s": {"ωB97M-V": 10.0, "PBE0-D3(BJ)": 10.2, "r²SCAN-D4": 10.0, "ωB97M(2)": 9.7, "CCSD(T)": 9.6}, "spread_across_methods_in_powers_of_ten": 0.6, "in_ωB97M-V": {"set_by": "the products' parting", "ΔH_kJ_per_mol": 82, "log10_of_the_prefactor_of_exp(−ΔH/RT)_per_s": 17.5}}, "400 °C": {"log10_of_the_rate_per_s": {"ωB97M-V": 11.1, "PBE0-D3(BJ)": 11.3, "r²SCAN-D4": 11.1, "ωB97M(2)": 10.9, "CCSD(T)": 10.8}, "spread_across_methods_in_powers_of_ten": 0.5, "in_ωB97M-V": {"set_by": "the products' parting", "ΔH_kJ_per_mol": 81, "log10_of_the_prefactor_of_exp(−ΔH/RT)_per_s": 17.4}}}, "species": [{"species": "NbF5(SMe2)", "name": "(dimethyl sulfide)pentafluoroniobium", "formula": "C2H6F5NbS", "spin": "singlet", "starts_relaxed": {"by the learned potential": 40, "by DFT, until clearly higher": 2}, "in_PBE0-D3(BJ)": {"bonds_to_the_centre": [{"ligand": "F", "count": 1, "distances_Å": {"Nb–F": 1.842}, "bond_order": 0.84, "relaxed_force_constant_N_per_m": 452, "ligand's_intrinsic_charge_e": -0.43}, {"ligand": "F", "count": 3, "distances_Å": {"Nb–F": 1.88}, "bond_order": 0.76, "relaxed_force_constant_N_per_m": 376, "ligand's_intrinsic_charge_e": -0.49}, {"ligand": "F", "count": 1, "distances_Å": {"Nb–F": 1.861}, "bond_order": 0.81, "relaxed_force_constant_N_per_m": 419, "ligand's_intrinsic_charge_e": -0.46}, {"ligand": "SMe2", "count": 1, "distances_Å": {"Nb–S": 2.733}, "bond_order": 0.36, "relaxed_force_constant_N_per_m": 72, "ligand's_intrinsic_charge_e": 0.24}], "angles_degrees": {"F–Nb–F": [88, 89, 97, 100, 159, 163], "F–Nb–S": [80, 83, 177]}, "centre's_charge_e": {"intrinsic": 2.1, "Bader": 3.09}, "dipole_moment_D": 4.63, "highest_filled_level_eV": -8.21, "orbital_gap_eV": 5.65, "zero_point_energy_kJ_per_mol": 234.2, "entropy_at_298_K_J_per_mol_K": 472, "strongest_harmonic_infrared_bands_[cm⁻¹,km/mol]": [[226, 38], [239, 47], [672, 492], [695, 102], [705, 280]], "atoms_Å": "Nb 0.000 0.000 0.000; F -1.420 1.018 -0.583; F 0.194 0.805 1.688; F 0.235 -1.096 -1.486; F 1.432 1.041 -0.602; F -0.910 -1.405 0.834; C 1.486 -1.993 2.564; S 2.107 -1.446 0.971; C 3.241 -0.156 1.491; H 1.040 -1.156 3.097; H 2.304 -2.429 3.135; H 0.727 -2.748 2.370; H 4.051 -0.603 2.065; H 3.636 0.306 0.590; H 2.710 0.590 2.081"}}, {"species": "NbF5", "name": "niobium pentafluoride", "formula": "F5Nb", "spin": "singlet", "starts_relaxed": {"by the learned potential": 16, "by DFT, until clearly higher": 3}, "in_PBE0-D3(BJ)": {"bonds_to_the_centre": [{"ligand": "F", "count": 2, "distances_Å": {"Nb–F": 1.863}, "bond_order": 0.81, "relaxed_force_constant_N_per_m": 434, "ligand's_intrinsic_charge_e": -0.47}, {"ligand": "F", "count": 3, "distances_Å": {"Nb–F": 1.83}, "bond_order": 0.88, "relaxed_force_constant_N_per_m": 471, "ligand's_intrinsic_charge_e": -0.42}], "angles_degrees": {"F–Nb–F": [90, 120, 180]}, "centre's_charge_e": {"intrinsic": 2.21, "Bader": 3.12}, "dipole_moment_D": 0.01, "highest_filled_level_eV": -12.27, "orbital_gap_eV": 8.92, "zero_point_energy_kJ_per_mol": 29.9, "entropy_at_298_K_J_per_mol_K": 344, "strongest_harmonic_infrared_bands_[cm⁻¹,km/mol]": [[220, 48], [253, 23], [704, 383], [741, 467]], "atoms_Å": "Nb 0.000 0.000 0.000; F -0.650 0.677 1.609; F 0.649 -0.676 -1.610; F -0.356 -1.701 0.572; F 1.631 0.759 0.338; F -1.276 0.943 -0.912"}}, {"species": "Me2S", "name": "dimethyl sulfide", "formula": "C2H6S", "smiles": "CSC", "spin": "singlet"}], "run_times": ["search over shapes, conformers and spins, with the learned potential OrbMol-v2, 3 runs (6 to 15 atoms): 14 to 141 s each on 4 vCPUs (AMD EPYC).", "PBE0-D3(BJ) relaxations and vibrations, in the DFT code (15 atoms): 248 s on 8 vCPUs (AMD EPYC).", "single points in four functionals, with PBE0's charges and bond orders, in the DFT code (15 atoms): 158 s on 8 vCPUs (AMD EPYC).", "PBE0-D3(BJ) relaxations and vibrations, in the DFT code, 2 runs (6 to 9 atoms): 12 to 213 s each on 4 vCPUs (AMD EPYC).", "single points in four functionals, with PBE0's charges and bond orders, in the DFT code, 2 runs (6 to 9 atoms): 29 to 39 s each on 4 vCPUs (AMD EPYC).", "PBE0 single points without and with spin–orbit coupling, in the DFT code (15 atoms): 17 s on 8 vCPUs (AMD EPYC).", "CCSD(T) in a triple-zeta basis, and MP2 in a quadruple-zeta one, in the DFT code (15 atoms): 596 s on 16 vCPUs (AMD EPYC).", "PBE0 single points without and with spin–orbit coupling, in the DFT code, 2 runs (6 to 9 atoms): 4 to 7 s each on 4 vCPUs (AMD EPYC).", "CCSD(T) in a triple-zeta basis, and MP2 in a quadruple-zeta one, in the DFT code, 2 runs (6 to 9 atoms): 10 to 43 s each on 8 vCPUs (AMD EPYC).", "PBE0-D3(BJ) single points of the two unrelaxed fragments, in the DFT code (6 atoms): 12 s on 4 vCPUs (AMD EPYC)."]}